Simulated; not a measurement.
{"formula": "Y6NpO12", "space_group": "R-3", "property": "Mössbauer parameters", "of": {"nucleus": "237Np"}, "method": {"name": "r²SCAN", "program": "dft", "known_error": "In our tests its isomer shifts missed 6 measured ones by 6 mm/s on average, of a range of 92."}, "notes": ["The parameters are for atoms at rest. They are calculated with harder PAW data than usual. Velocities are for the γ ray of 59.54 keV. They are calculated without the U, on the structure and in the magnetic order that r²SCAN+U gave. The coupling is eQVzz, for the ground level's tabulated quadrupole moment Q of +3886 mb (Stone, IAEA, INDC(NDS)-0833, 2021).", "The isomer shift is against NpAl₂, from the density at the nucleus by a straight line that is fitted to the measured shifts of 6 sites. So few sites, of which only one is in a metal, make the known error itself unsure. The one of Np(VI) was missed by 16 mm/s when it was left out of the fit. We haven't compared this nucleus's calculated couplings with measured ones.", "Spin–orbit coupling is left out, which can move the gradients at and beside Np. In our tests it moved some heavy elements' by next to nothing, and Bi's in Bi₂Se₃ by over half.", "The gradients are those of the magnetic state, whose order, uneven filling of the orbitals or slight distortion can give a site a gradient or an asymmetry that the structure's symmetry forbids.", "The line was fitted to shifts from −57 to +35 mm/s, so one outside that range may be further off.", "The remaining notes are on the crystal's structure and ground state.", "The ground state's moments on neptunium are the spins alone, without the orbital moments that spin–orbit coupling brings. The real moments on neptunium, and their order, may be quite different, or they may vanish.", "With spin–orbit coupling a gap in r²SCAN+U is usually too narrow, so it needn't be nearer the real one than the gap without.", "r²SCAN+U can choose the wrong magnetic order, or give one to a crystal that really has none."], "caution": "The crystal's structure or ground state is in some doubt; see the notes after the results.", "structure": {"cell": {"a": 9.914, "c": 9.384}, "sites": [["Y", "18f", 0.0384, 0.2516, 0.6418], ["Np", "3a", 0, 0, 0], ["O", "18f", 0.0304, 0.2213, 0.3985], ["O", "18f", 0.0372, 0.1949, 0.8869]], "relaxed_in": "r²SCAN+U (U = 1 eV on Np)", "starting_structure": "a calculated one from the Alexandria database"}, "values": {"sites": {"Np": {"isomer_shift_mm_per_s": -62, "quadrupole_coupling_mm_per_s": null}}}, "ground_state": {"method": "r²SCAN+U", "program": "dft", "energy_above_hull_meV_per_atom": 0, "magnetic_order": "ferromagnetic", "kind_of_order_is_decided_in_this_method": false}, "notes_on_the_results": {"notes": ["At Np the calculation gives a quadrupole coupling eQVzz of +99.64 mm/s, from Vzz = +50.9 along c and η = 0, with Vzz in 10²¹ V/m².", "No quadrupole coupling is given as a value, since the f shell may be partly filled, and this calculation can't be relied on for which of its orbitals are filled.", "No hyperfine field is given, since at Np it usually comes mostly from the 5f electrons' orbital moment, which needs spin–orbit coupling.", "The remaining notes are on the crystal's structure and ground state.", "The magnetic order is undecided, since the lowest states are too close to rank with confidence.", "The electrons with a U may settle in several states, and this is the lowest that a search found in this cell."]}, "run_times": {"this_property": ["r²SCAN single point (19 atoms, 54 k-points, spin-polarised): 35 s on 4 vCPUs (Intel Xeon).", "r²SCAN single point (19 atoms, 160 k-points, spin-polarised): 24 s on 16 vCPUs (Intel Xeon).", "r²SCAN single point with electric field gradients (19 atoms, 160 k-points, spin-polarised, 800 eV cutoff): 1.8 min on 16 vCPUs (Intel Xeon).", "Together these used 37 vCPU-minutes."]}}